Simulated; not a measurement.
{"formula": "La2AgMnSe5", "space_group": "Cmcm", "property": "band gap", "method": {"name": "HSE06, without phonons or spin–orbit coupling", "program": "dft", "known_error": "In our tests HSE06 left no gap in two magnets that are measured to have one of about 1 eV or more."}, "notes": ["The calculation keeps the crystal's symmetry, so it could miss a gap that needs orbitals or charges to order, or atoms to pair.", "The remaining notes are on the crystal's structure and ground state.", "Without a U, r²SCAN can turn an insulating sulfide or selenide with moments into a metal, as r²SCAN did GaV₄S₈ in our tests, though most such metals had no gap in HSE06 either.", "r²SCAN can give a metal moments that are too large, or that the real one lacks, and can choose the wrong order."], "structure": {"cell": {"a": 4.192, "b": 18.726, "c": 11.147}, "sites": [["Ag", "4c", 0, 0.0023, 0.25], ["La", "8f", 0, 0.3772, 0.0303], ["Mn", "4c", 0, 0.7173, 0.25], ["Se", "4a", 0, 0, 0], ["Se", "4c", 0, 0.5843, 0.25], ["Se", "4c", 0, 0.8591, 0.25], ["Se", "8f", 0, 0.2164, 0.0982]], "relaxed_in": "r²SCAN", "starting_structure": "a calculated one from the Alexandria database"}, "values": {"band_gap_eV": 0.0}, "ground_state": {"method": "r²SCAN", "program": "dft", "energy_above_hull_meV_per_atom": 75, "band_gap_eV": 0.0, "magnetic_order": "ferromagnetic"}, "notes_on_the_results": {"notes": ["The valence and conduction bands overlap, by at least 0.25 eV.", "It isn't counted as a half-metal in HSE06: the minority spin has a gap of 0.48 eV, but the Fermi level lies at or beyond its lower edge."]}, "run_times": {"this_property": ["HSE06 single point with band energies, 2 runs (18 atoms, 60 k-points, bands at 12 k-points, spin-polarised): 2.2 to 2.8 min each on 32 vCPUs (AMD EPYC).", "PBEsol+U single point, 2 runs (18 atoms, 10 k-points, spin-polarised): 17 to 20 s each on 4 vCPUs (AMD EPYC).", "PBEsol+U search for the lowest filling of the orbitals (18 atoms, 10 k-points, spin-polarised, light settings): 32 s on 4 vCPUs (AMD EPYC).", "Together these used 2.7 vCPU-hours."]}}